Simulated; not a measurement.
{"formula": "Cd3BeTe4", "space_group": "P-43m", "property": "point defect", "of": {"defect": "interstitial Cd"}, "method": {"name": "HSE06 supercell at one k-point, with the atoms held where r²SCAN+rVV10 left them after a search in PBEsol, and corrected for its size", "program": "VASP 6.6.1, with our DFT code for the band gap and the permittivities, and pydefect 0.10.1 for the correction"}, "notes": ["Charges from +2 to −4 were calculated, in a supercell of 48 atoms whose images lie 10.9 Å apart. There, at one mean-value k-point, away from Γ, VASP relaxed 18 defect structures with PBEsol, and then, with r²SCAN+rVV10, the best at each charge that the defect held. A relaxation stops, often at its first step in the second functional, once it is predicted to gain under 4 meV more in the first or 8 meV in the second, and that gain is counted. One that runs out of steps may have up to 50 meV left. The size correction (after Kumagai and Oba) uses a static permittivity of 10.2.", "Only its likeliest places were calculated, so a lower one may have been missed. Only the nearest neighbours are listed, so longer bonds may be left out.", "The remaining notes are on the crystal's structure and ground state.", "The gap in r²SCAN+rVV10 is typically 20 to 30% too narrow, by our tests.", "With spin–orbit coupling a gap in r²SCAN+rVV10 is usually too narrow, so it needn't be nearer the real one than the gap without."], "structure": {"cell": {"a": 6.294}, "sites": [["Cd", "3c", 0, 0.5, 0.5], ["Be", "1a", 0, 0, 0], ["Te", "4e", 0.2278, 0.2278, 0.2278]], "relaxed_in": "r²SCAN+rVV10", "starting_structure": "a calculated one, made by putting other elements into a structure from the Materials Project or the Crystallography Open Database and relaxing it with the learned potential PET-OMat"}, "values": {"host_band_gap_eV": 2.1, "stable_charges": [2, 0], "further_charges_may_be_stable": true, "transition_levels": [{"charges": "+2/0", "above_valence_band_eV": 1.14, "below_conduction_band_eV": 0.96}]}, "ground_state": {"method": "r²SCAN+rVV10", "program": "our DFT code", "energy_above_hull_meV_per_atom": 30, "magnetic_order": "none"}, "notes_on_the_results": {"notes": ["VASP then ran HSE06 on four of the defect's structures and on the perfect cell, with the atoms held. Those are the states that were stable in r²SCAN or might become so, and the hybrid hasn't tested any other charge. The valence-band top is the perfect cell's highest level, moved by r²SCAN's step from its k-point to the true top, and the gap of 2.1 eV is HSE06's by our DFT code. These values leave out spin–orbit coupling, which narrows the ground state's gap by 0.26 eV.", "As the Fermi level rises through the gap, the defect's charge goes from +2 to 0. (+2/0) lies 1.14 eV above the valence-band top and 0.96 eV below the conduction-band bottom. It takes more than one electron at once, but there the charge +1 lies 0.02 eV higher, so near that a negative U isn't shown. No negative state was found to be stable in the gap (though the crossing (0/−1) lies only 0.44 eV inside the conduction band).", "Counting from the valence-band top, the study from r²SCAN+rVV10's energies, in the same gap, has (+2/+1) at 0.97 eV; (+1/0) at 1.03 eV.", "At a charge of +2, it has 4 Te at 2.80 Å, 2 Be at 3.21 to 3.25 Å and 4 Cd at 3.23 to 3.26 Å. At a charge of 0, it has 6 Cd at 3.07 to 3.15 Å and 4 Te at 3.18 Å."], "on_the_method": {"known_error": "This sort of defect wasn't checked systematically, but donors' levels deeper than 0.1 eV were 0.3 eV from measured ones on average, and anion vacancies' 0.5 eV."}}, "run_times": {"this_property": ["Our DFT code, r²SCAN single point, 2 runs (8 atoms): 6 s (54 k-points) and 12 s (256 k-points) on 4 vCPUs (AMD EPYC).", "Our DFT code, r²SCAN single point with band energies, 2 runs (8 atoms, 54 k-points): 6 s (bands at 8 k-points) and 7 s (bands at 19 k-points) on 4 vCPUs (AMD EPYC).", "Our DFT code, HSE06 single point with band energies (8 atoms, 54 k-points, bands at 2 k-points): 37 s on 16 vCPUs (AMD EPYC).", "Our DFT code, r²SCAN single point with band energies (8 atoms, 5×5×5 k-mesh, bands at 4 k-points): 9 s on 4 vCPUs (AMD EPYC).", "Our DFT code, r²SCAN DFPT Γ-point phonons, permittivity and Born charges with their ground state (8 atoms, 54 k-points, 6×6×6 k-mesh for the density and further k-points of its own for the field's response): 1.8 min on 4 vCPUs (AMD EPYC).", "pydefect, finite-size charge corrections, 28 runs: 2 to 4 s each on 4 vCPUs (AMD EPYC), summing to 67 s.", "Its runs, timed or not, include those on the perfect crystal, and the semilocal search for the defect's structures."]}}